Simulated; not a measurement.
{"formula": "TiVIr6", "space_group": "P4/mmm", "property": "plasma frequency and Fermi velocity", "method": {"name": "r²SCAN", "program": "The DFT code and BoltzTraP2 26.3.1", "known_error": "In our tests on 28 metals, its plasma frequencies missed the measured ones by 13% in the median and were mostly too high, most of all in the magnets Fe and FeSn, at 1.7 and 2.6 times the measured."}, "notes": ["BoltzTraP2 interpolated the bands from 180 irreducible k-points. The sums over the Fermi surface are at 300 K, without spin–orbit coupling. The plasma frequency is Drude's, unscreened. All electrons are taken to have one mean free path λ, which isn't calculated. Correlations that make electrons heavier are left out."], "values": {"plasma_frequency_eV": 4.71, "rms_fermi_velocity_1e5_m_per_s": 5.16, "resistivity_times_mean_free_path_1e-16_ohm_m2": 12.3, "lowest_plasma_frequency_eV": 4.69, "highest_plasma_frequency_eV": 4.72, "resistivity_times_mean_free_path_along_best_axis_1e-16_ohm_m2": 12.2, "resistivity_times_mean_free_path_along_worst_axis_1e-16_ohm_m2": 12.4}, "structure": {"cell": {"a": 5.418, "c": 3.828}, "sites": [["Ti", "1a", 0, 0, 0], ["V", "1c", 0.5, 0.5, 0], ["Ir", "2f", 0, 0.5, 0], ["Ir", "4k", 0.2537, 0.2537, 0.5]], "relaxed_in": "r²SCAN", "starting_structure": "a calculated one from the Alexandria database"}, "ground_state": {"method": "r²SCAN", "program": "dft", "energy_above_hull_meV_per_atom": 0, "magnetic_order": "none"}, "notes_on_the_results": {"notes": ["The plasma frequency is 4.72 eV in the ab plane and 4.69 along c, with a root mean square of 4.71. On their own k-mesh, these sums have 0.45 states per eV and atom at the Fermi level.", "The resistivity times λ is 12.4 × 10⁻¹⁶ Ω m² in the ab plane and 12.2 along c, with a harmonic mean of 12.3."]}, "run_times": {"this_property": ["r²SCAN single point with band energies, 2 runs (8 atoms, 350 k-points): 13 s (bands at 80 k-points) and 19 s (bands at 180 k-points) on 4 vCPUs.", "r²SCAN single point with band energies (8 atoms, 350 k-points, bands at 320 k-points): 11 s on 16 vCPUs (AMD EPYC).", "BoltzTraP2, band interpolation and Boltzmann transport, 2 runs (8 atoms): 13 s (9 bands, 80 irreducible k-points) and 13 s (8 bands, 180 irreducible k-points) on 4 vCPUs (AMD EPYC).", "Together these used 6.8 vCPU-minutes."]}}